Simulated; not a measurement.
{"formula": "BaCu2HfSe4", "space_group": "I222", "property": "Bader charges", "method": {"name": "r²SCAN+rVV10, with Bader's analysis of the density", "program": "our DFT code", "known_error": "In our tests on over 100 crystals, our DFT code's and VASP's mean charges of an element differed by 0.01 e in the median, and by about 0.3 e at most, in perchlorates, where our DFT code's match a calculation with all the electrons."}, "notes": ["A Bader charge is not an oxidation state: in a salt it's usually smaller, and in an alloy it also counts how the atoms share the space.", "Our own script averages the atoms' charges, and gives any maximum of the density on a bond between two like atoms of a non-metal or metalloid to those atoms.", "The values leave out spin–orbit coupling.", "The remaining notes are on the crystal's structure and ground state.", "r²SCAN+rVV10 puts Cu's and Ag's filled d levels too high, so such a compound's gap is typically 0.6 to 1.1 eV too narrow, and can close."], "structure": {"cell": {"a": 6.388, "b": 7.748, "c": 8.528}, "sites": [["Ba", "2a", 0, 0, 0], ["Cu", "4j", 0, 0.5, 0.1436], ["Hf", "2c", 0, 0, 0.5], ["Se", "8k", 0.222, 0.186, 0.3231]], "relaxed_in": "r²SCAN+rVV10", "starting_structure": "a calculated one from the Alexandria database"}, "values": {"mean_charges_e": {"Ba": 1.5, "Cu": 0.3, "Hf": 1.99, "Se": -1.02}, "mean_basin_volumes_Å3": {"Ba": 28.1, "Cu": 16.7, "Hf": 15.2, "Se": 33.2}}, "ground_state": {"method": "r²SCAN+rVV10", "program": "our DFT code", "energy_above_hull_meV_per_atom": 127, "magnetic_order": "none"}, "run_times": {"this_property": ["Our DFT code, r²SCAN+rVV10 single point with Bader charges (8 atoms, 192 k-points): 38 s on 4 vCPUs (AMD EPYC)."]}}